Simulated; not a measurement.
{"formula": "Ra(NH3)2(BH4)2", "space_group": "Pnc2", "property": "spin–orbit splittings at the band edges", "method": {"name": "r²SCAN with spin–orbit coupling", "program": "dft", "known_error": "In our tests on 11 semiconductors with no atom heavier than tellurium, r²SCAN's split-off energies were typically 5% under the measured ones (in Carrier and Wei, arXiv:cond-mat/0403409), while its gaps are usually too narrow, and its spin splittings have had only one test against measurement (Sakano et al., arXiv:1205.3005)."}, "notes": ["The bands, and so the gap, were made self-consistent with spin–orbit coupling, with no atom moved.", "The remaining notes are on the crystal's structure and ground state.", "Nearly all the compounds of Ra from which the hull is built are copies of like elements' compounds, so a missing competing phase is likelier than usual.", "The gap in r²SCAN+rVV10 is typically 20 to 30% too narrow, by our tests."], "values": {"r²SCAN_gap_without_the_coupling_eV": 5.86, "r²SCAN_gap_with_the_coupling_eV": 5.82, "valence_top_at": "Γ", "conduction_bottom_at": "Γ", "valence_spin_splitting_meV": 0, "valence_spin_splitting_coefficient_α_eV_Å": "under 0.05", "conduction_spin_splitting_meV": 0, "conduction_spin_splitting_coefficient_α_eV_Å": "under 0.05"}, "structure": {"cell": {"a": 6.734, "b": 6.73, "c": 8.409}, "sites": [["Ra", "2a", 0, 0, 0.0093], ["B", "4c", 0.2342, 0.2452, 0.2638], ["N", "4c", 0.3162, 0.6933, 0.0126], ["H", "4c", 0.1265, 0.1439, 0.3492], ["H", "4c", 0.1264, 0.1528, 0.6781], ["H", "4c", 0.2683, 0.56, 0.055], ["H", "4c", 0.3391, 0.1459, 0.8435], ["H", "4c", 0.336, 0.1345, 0.1825], ["H", "4c", 0.3732, 0.6639, 0.9031], ["H", "4c", 0.436, 0.7689, 0.5801]], "relaxed_in": "r²SCAN+rVV10", "starting_structure": "a guess, made by putting other elements into another crystal's structure, with its cell estimated from like compounds, by learned potentials and a fit to DFT's volumes"}, "ground_state": {"method": "r²SCAN+rVV10", "program": "dft", "energy_above_hull_meV_per_atom": 5, "magnetic_order": "none"}, "notes_on_the_results": {"notes": ["Without the coupling, neither edge is a threefold level that lies clear of the other bands, so no split-off energy is given.", "Spins at the valence edge: the band's two branches lie within 1 meV of each other. Near Γ they have no splitting that is linear in k, or one with a coefficient under 0.05 eV Å. The fit gives about 0.005, which is too small to be resolved here.", "Spins at the conduction edge: the band's two branches lie within 1 meV of each other. Near Γ they have no splitting that is linear in k, or one with a coefficient under 0.05 eV Å. The fit gives about 0.011, which is too small to be resolved here."]}, "run_times": {"this_property": ["r²SCAN single point (38 atoms, 36 k-points): 19 s on 4 vCPUs (AMD EPYC).", "r²SCAN single point (38 atoms, 96 k-points): 13 s on 16 vCPUs (Intel Xeon).", "r²SCAN single point with band energies (38 atoms, 36 k-points, bands at 66 k-points): 17 s on 16 vCPUs (AMD EPYC).", "r²SCAN single point with band energies (38 atoms, 36 k-points, bands at 5 k-points): 27 s on 4 vCPUs (AMD EPYC).", "r²SCAN+SOC single point with band energies (38 atoms, 36 k-points, with a search for the band edges over many further k-points): 5.0 min on 16 vCPUs (AMD EPYC).", "Together these used 91 vCPU-minutes."]}}